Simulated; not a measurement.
{"formula": "Hf6Pd7Ga16", "space_group": "Fm-3m", "property": "vacancy", "of": {"defect": "Ga vacancy", "site": ["Ga", "32f", 0.1217, 0.1217, 0.1217], "ends_as": "Pd on Ga's site beside a vacancy of Pd", "charge": 0}, "method": {"name": "r²SCAN supercell, relaxed in a fixed cell", "program": "dft", "known_error": "In 25 pure metals the vacancy's energy was 0.3 eV from the measured one on average and up to 1.1 eV off; no alloy or metallic compound was checked, and of magnetic compounds only two oxides, whose O vacancies were 0.3 and 0.9 eV too high."}, "notes": ["It is in a supercell of 58 atoms that repeats every 8.7 Å.", "In the compound the chemical potential of Ga is at most its element's, and wherever it is lower, the vacancy costs less by as much.", "An element's sites are numbered in the order in which the structure lists them.", "The values leave out spin–orbit coupling."], "structure": {"cell": {"a": 12.35}, "sites": [["Hf", "24e", 0.3145, 0, 0], ["Pd", "4a", 0, 0, 0], ["Pd", "24d", 0, 0.25, 0.25], ["Ga", "32f", 0.1217, 0.1217, 0.1217], ["Ga", "32f", 0.3394, 0.3394, 0.3394]], "relaxed_in": "r²SCAN", "starting_structure": "a calculated one from the Materials Project"}, "values": {"formation_energy_with_its_atom_put_in_its_element_eV": 0.03, "the_same_with_no_atom_moved_eV": 0.98, "element_as": "α-Ga (space group Cmce)", "change_of_net_moment_muB": 0.0}, "ground_state": {"method": "r²SCAN", "program": "dft", "energy_above_hull_meV_per_atom": 52, "magnetic_order": "none"}, "notes_on_the_results": {"notes": ["Of the sites that DFT relaxed, the cheapest is Ga1.", "Relaxing moves the nearest atoms: 4 Pd by between 2.37 Å inwards and 0.14 Å outwards; 6 Ga by 0.09 to 0.26 Å inwards. One Pd atom moves into the empty site and leaves its own, so the defect is an antisite beside a vacancy of Pd. The distances that shorten by 0.4 Å or more, to under 3.6 Å, are 3 Hf–Pd from 3.88 to 3.13 Å, 3 Pd–Pd from 4.37 to 2.94 Å and 3 Ga–Pd from 5.04 to 2.87 Å.", "One Ga lies 8.7 Å away, about as far as the supercell reaches, yet its bond to one Ga, which is 6.9 Å from the defect, goes from 3.01 to 3.13 Å. So the distortion may be that of the defect and its copies together, and a lone one's may differ. A learned potential (PET-OMat) gave DFT its first guess. It also pushed the atoms around this vacancy to look for other minima, and the lowest that it reached in that way led DFT to the form that counts. Such a search can miss a still lower one. Also relaxed: Ga1 from its first guess, 0.60 eV higher (its largest move is Pd's 0.22 Å). That comparison is only on the relaxation's coarser k-points. A further site was relaxed only with that potential, which can't rule out Ga2."]}, "run_times": {"this_property": ["The learned potential PET-OMat, relaxations of a supercell with a vacancy (57 atoms, 2 defect positions): 65 s on 16 vCPUs (AMD EPYC).", "r²SCAN relaxation in a fixed cell, 3 runs (25 k-points): from 82 s (57 atoms, 5 steps) to 92 s (57 atoms, 6 steps) on 16 vCPUs (AMD EPYC), summing to 4.3 min.", "r²SCAN single point, 7 runs: from 35 s (29 atoms, 400 k-points) to 4.3 min (57 atoms, 200 k-points) on 16 vCPUs (AMD EPYC), summing to 13 min.", "r²SCAN single point (29 atoms, 50 k-points): 27 s on 4 vCPUs (AMD EPYC).", "Together these used 5.0 vCPU-hours.", "Its runs, timed or not, include those on the perfect crystal, but not any shared ones behind its element's energy."]}}